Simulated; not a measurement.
{"formula": "ZnSe", "space_group": "F-43m", "property": "elastic stiffness", "method": {"name": "r²SCAN, from the stresses under strains of about 1% with the atoms relaxed, at 0 K", "program": "dft", "known_error": "In our tests of r²SCAN on semiconductors and insulators without moments, the bulk modulus was typically 6% from the measured one (167 crystals), and the shear modulus 4%, mostly too high (57)."}, "notes": ["The constants are the independent ones, in Voigt's notation.", "The first three moduli are a polycrystal's, as Hill's means of Reuss's and Voigt's bounds, and they give the sound speeds and the Debye temperature. The hydrostatic bulk modulus is a single crystal's, in the limit of zero pressure. The minimum conductivity is Cahill's estimate of what vibrations alone would carry in the same solid fully disordered, at high temperature, and isn't the crystal's.", "An elastically stable crystal can still have unstable vibrations.", "The remaining notes are on the crystal's structure and ground state.", "The gap in r²SCAN is typically 20 to 30% too narrow, by our tests."], "structure": {"cell": {"a": 5.666}, "sites": [["Zn", "4a", 0, 0, 0], ["Se", "4c", 0.25, 0.25, 0.25]], "relaxed_in": "r²SCAN", "starting_structure": "a measured one from the Crystallography Open Database"}, "values": {"bulk_modulus_GPa": 65.2, "shear_modulus_GPa": 30.1, "young_modulus_GPa": 78.2, "poisson_ratio": 0.3, "elastically_stable": true, "elastic_constants_GPa": {"C11": 90.1, "C12": 52.7, "C44": 41.4}, "density_g_per_cm3": 5.27, "hydrostatic_bulk_modulus_GPa": 65.2, "bulk_modulus_bounds_GPa": [65.2, 65.2], "shear_modulus_bounds_GPa": [27.9, 32.3], "universal_anisotropy_index": 0.8, "bulk_over_shear_modulus": 2.16, "young_moduli_along_x_y_z_GPa": [51.2, 51.2, 51.2], "linear_compressibilities_along_x_y_z_per_TPa": [5.12, 5.12, 5.12], "longitudinal_sound_speed_km_per_s": 4.47, "transverse_sound_speed_km_per_s": 2.39, "mean_sound_speed_km_per_s": 2.67, "debye_temperature_K": 280, "minimum_lattice_thermal_conductivity_W_per_m_K": 0.64}, "measured": ["The measured bulk modulus is 62.4 GPa (quoted by Toher et al., arXiv:1611.05714, 2016).", "The measured isotropic shear modulus is 28.9 GPa, by ultrasonic pulse-echo overlap, on a polycrystal (Kulin et al., Proceedings of Fourth Annual Conference of Infrared Laser Window Materials, 1975).", "The measured isotropic Young's modulus is 75.4 GPa, by ultrasonic pulse-echo overlap, on a polycrystal (Kulin et al., Proceedings of Fourth Annual Conference of Infrared Laser Window Materials, 1975).", "The measured isotropic Poisson's ratio is 0.306, by ultrasonic pulse-echo overlap, on a polycrystal (Kulin et al., Proceedings of Fourth Annual Conference of Infrared Laser Window Materials, 1975).", "The measured hardness is 1.1 GPa, under a load of 0.5 N, at room temperature, by Vickers indentation, on the (111) face of a single crystal (Yonenaga, Chemistry for Sustainable Development, 2001).", "The measured Debye temperature is about 276 K, from the heat capacity at low temperatures (assessed by Pässler, Physica Status Solidi (b), 2009).", "The measured elastic constants are C₁₁ = 85.9 GPa, C₁₂ = 50.6 GPa and C₄₄ = 40.6 GPa, at 295 K, by ultrasonic echo measurement (quoted by Wang et al., arXiv:1204.6102, 2012).", "Crystals usually soften as they warm, so a modulus that is measured at room temperature tends to lie below the true one at 0 K.", "A hardness depends on the load, and on the sample's defects and grain size.", "Measured: C11 81 GPa (298 K).", "Measured: C11 85.9 GPa (295 K, ultrasonic pulse echo).", "Measured: C11 89.5 GPa (cubic, single crystal, 300 K, ultrasonic).", "Measured: C12 52.4 GPa (zinc blende).", "Measured: C12 48.81 GPa (cubic, single crystal, 298 K, constant E).", "Measured: C12 48.8 GPa (298 K).", "Measured: C44 40.6 GPa (zinc blende).", "Measured: C44 44.1 GPa (298 K).", "Measured: C44 41.2 GPa.", "Measured: Debye temperature 289 K (calorimetric, low-temperature heat capacity).", "Measured: Debye temperature 270 K (cubic, single crystal).", "Measured: Debye temperature 276 K.", "Measured: Poisson's ratio 0.29.", "Measured: Poisson's ratio 0.28 (polycrystal, CVD).", "Measured: Poisson's ratio 0.28 (zinc blende).", "Measured: Young's modulus 67.2 GPa (polycrystal, 298 K, chemical vapour deposited).", "Measured: Young's modulus 67 GPa (zincblende).", "Measured: Young's modulus 70 GPa (CVD material).", "Measured: bulk modulus 62.5 GPa.", "Measured: bulk modulus 62 GPa (zincblende, ultrasonic).", "Measured: bulk modulus 64.57 GPa.", "Measured: density 5.262 g/cm³ (cubic, single crystal, 298 K).", "Measured: density 5.28 g/cm³ (sphalerite).", "Measured: density 5.27 g/cm³ (zincblende).", "Measured: longitudinal speed of sound 4.37 km/s.", "Measured: longitudinal speed of sound 4.58 km/s.", "Measured: longitudinal speed of sound 4.27 km/s (298 K).", "Measured: shear modulus 29.1 GPa.", "Measured: transverse speed of sound 2.46 km/s."], "ground_state": {"method": "r²SCAN", "program": "dft", "energy_above_hull_meV_per_atom": 0, "magnetic_order": "none"}, "run_times": {"this_property": ["r²SCAN relaxation in a fixed cell for the elastic constants, 2 runs (2 atoms, 7×7×7 k-mesh, 3 steps): 6 to 12 s each on 4 vCPUs (Intel Xeon)."]}}